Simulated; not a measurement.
{"formula": "Nb12InSb3", "space_group": "Pmmm", "property": "optical response and colour of a metal", "method": {"name": "r²SCAN", "program": "dft", "known_error": "In our tests on 21 metals, its reflectance near 633 nm missed the measured one by 4 percentage points in the median, but by 19 to 28 in copper, TiN and AuAl₂, and in an earlier test by 38 in VN."}, "notes": ["The spectrum is that of independent particles, without local fields or spin–orbit coupling. The free electrons' damping isn't calculated, but taken as 0.1 eV. The transitions between bands are smeared by 0.1 eV, and their lifetimes, which would smooth peaks and dips, are left out.", "A reflectance is a flat surface's at normal incidence, and the colour is that of its mirror reflection in daylight. They and ε are means over polarisations. The film is free-standing and has that mean ε, and the sunlight is AM1.5G. The sphere is far smaller than the wavelength, and a value for a range is a mean over photon energy.", "The lowest plasmon is taken as the first energy at which ε₁ rises through zero with an ε₂ under 2, or under 5 if that zero is sharp. The strongest peak of energy loss can lie far higher. Over 8 eV ε₁ often grazes zero, so the plasmon can be many eV wide, and another zero could have counted. Its energy hasn't been tested against measurement."], "structure": {"cell": {"a": 5.293, "b": 5.29, "c": 10.573}, "sites": [["Nb", "2i", 0.2479, 0, 0], ["Nb", "2j", 0.2484, 0, 0.5], ["Nb", "2r", 0, 0.5, 0.1256], ["Nb", "2r", 0, 0.5, 0.374], ["Nb", "4v", 0.5, 0.2467, 0.2519], ["In", "1f", 0.5, 0.5, 0], ["Sb", "1h", 0.5, 0.5, 0.5], ["Sb", "2q", 0, 0, 0.2495]], "relaxed_in": "r²SCAN", "starting_structure": "a calculated one, made by putting other elements into a structure from the Materials Project or the Crystallography Open Database and relaxing it with the learned potential PET-OMat"}, "values": {"unscreened_plasma_energy_of_free_electrons_eV": 2.47, "least_unscreened_plasma_energy_over_polarisations_eV": 2.36, "polarisation_of_plasmon_and_onset": "none, as they are those of the mean ε", "lowest_plasmon_eV": 19.97, "interband_onset_eV": null, "reflectance_percent": {"450 nm": 55, "550 nm": 55, "633 nm": 57, "650 nm": 57}, "permittivity_at_633_nm": {"ε1": 2.6, "ε2": 27}, "interband_ε2": {"0.5 eV": 86, "0.75 eV": 57, "1 eV": 41, "1.25 eV": 40, "1.5 eV": 37, "2 eV": 26, "3 eV": 22, "5 eV": 9.6}, "colour_CIELAB": {"L*": 80, "a*": 0, "b*": 0, "C*": 0}, "sunlight_absorbed_by_an_opaque_piece_percent": 40, "daylight_through_a_10_nm_film_percent": 17, "width_of_hyperbolic_range_eV": 0.0, "absorption_of_a_small_sphere_in_water_um2_per_um3": {"400 to 700 nm": 10, "700 to 1350 nm": 3.9}, "mean_interband_ε2_from_800_to_2500_nm": 48}, "ground_state": {"method": "r²SCAN", "program": "dft", "energy_above_hull_meV_per_atom": 14, "magnetic_order": "none"}, "notes_on_the_results": {"notes": ["The free electrons' plasma energy is 2.47 eV (2.5 along a, 2.4 along b and 2.6 along c). The mean ε₁ first rises through zero at 0.92 eV, but with an ε₂ of 45 that is too damped to count as a plasmon. The lowest zero that is sharp, or has little loss, is the plasmon at 19.97 eV.", "The mean ε₂ of the transitions between bands is already over 1 at 0.3 eV, the lowest energy that is looked at, so no onset is given. A clear window, in which it stays under 1 just above the plasmon, is looked for only where the plasmon lies under 5 eV.", "The absorption of a small sphere of it in water has no strong, clear peak between 0.5 and 5 eV, but rises to 56 μm² per μm³ by 5 eV. The sphere's plasmon needs ε₁ near −3.5 and a small ε₂.", "From 2.53 eV to 2.97 eV, ε₁ is negative for one polarisation and positive for another, and that is the widest of several such stretches. But to count as hyperbolic it has to be larger in size than ε₂ in both, and no such range is 0.05 eV wide. Within that stretch it comes nearest at 2.80 eV, where ε is 0.43 + 21i along a, −0.55 + 23i along b and 0.55 + 22i along c."]}, "run_times": {"this_property": ["r²SCAN single point with independent-particle optics (16 atoms, 196 k-points, 98-point k-mesh for the optics, 255 bands, k·p interpolation between the k-points): 3.7 min on 4 vCPUs (Intel Xeon)."]}}